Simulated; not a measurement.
{"formula": "MgZnSe2", "space_group": "Cm", "property": "point defect", "of": {"defect": "Zn on Se's site", "site": ["Se", "2a", 0.932, 0, 0.3161]}, "method": {"name": "r²SCAN+rVV10 supercell at one k-point, searched from several starting structures in PBEsol, corrected for its size, and set against HSE06's band edges", "program": "VASP 6.6.1, with our DFT code for the band edges and the permittivity, and pydefect 0.10.1 for the correction", "known_error": "This sort of defect wasn't checked systematically, but donors' levels deeper than 0.1 eV were 0.4 eV from measured ones on average, and anion vacancies' 0.6 eV; formation energies were 0.5 eV off for Schottky and Frenkel pairs, nearly all in halides, and a like calculation of neutral oxygen vacancies was 0.8 eV off."}, "notes": ["Charges from +2 to −4 were calculated, in a supercell of 48 atoms whose images lie 10.8 Å apart. There, at one mean-value k-point, away from Γ, VASP relaxed 22 defect structures with PBEsol, and then, with r²SCAN+rVV10, the best at each charge that the defect held. A relaxation stops, often at its first step in the second functional, once it is predicted to gain under 4 meV more in the first or 8 meV in the second, and that gain is counted. One that runs out of steps may have up to 50 meV left. The size correction (after Kumagai and Oba) uses a static permittivity of 7.8 to 8.1 by axis. Of three sites it is on the one that is lowest at a charge of −4, by 1.13 and 1.74 eV in PBEsol. Its other charges were started only there, and on another site its levels may differ. Of the four sites that Se has, only three were calculated.", "The remaining notes are on the crystal's structure and ground state.", "The gap in r²SCAN+rVV10 is typically 20 to 30% too narrow, by our tests."], "caution": "Some of these results are doubtful; see the notes after them.", "values": {"host_band_gap_eV": 3.0, "stable_charges": [2, 1, 0, -1], "further_charges_may_be_stable": true, "transition_levels": [{"charges": "+2/+1", "above_valence_band_eV": 1.36, "below_conduction_band_eV": 1.64}, {"charges": "+1/0", "above_valence_band_eV": 1.61, "below_conduction_band_eV": 1.38}, {"charges": "0/-1", "above_valence_band_eV": 2.64, "below_conduction_band_eV": 0.36}], "formation_energy_with_fermi_level_at_valence_band_top_eV": {"+2": -0.14, "+1": 1.23, "0": 2.84, "-1": 5.47, "-2": 8.54}, "formation_energy_with_fermi_level_in_mid_gap_eV": 2.72, "growth_for_these_energies": {"favours_the_defect": "most", "chemical_potentials_from_elements_at_0_K_eV": {"Zn": 0.0, "Se": -1.66}, "in_equilibrium_with": ["the phases into which the crystal would decompose, in its place", "elemental Zn", "solid MgSe from the Materials Project"]}, "opposite_growth": {"chemical_potentials_from_elements_at_0_K_eV": {"Zn": -1.59, "Se": -0.07}, "in_equilibrium_with": ["the phases into which the crystal would decompose, in its place", "solid ZnSe from the Materials Project", "solid MgSe₂ from the Materials Project"], "adds_to_formation_energy_eV": 3.18}, "unpaired_electrons": {"+2": 0, "+1": 1, "0": 0, "-1": 1}, "capture_of_a_carrier": {"charge_before": 0, "captures": "hole", "zero_phonon_line_eV": 1.61, "relaxation_energy_eV": 0.82, "mean_phonon_energy_meV": 16, "huang_rhys_factor": 50.4, "classical_barrier_to_nonradiative_capture_eV": 0.19, "emission_peak_if_radiative_eV": 0.79, "emission_width_at_300_K_eV": 0.49}}, "structure": {"cell": {"a": 13.558, "b": 4.078, "c": 7.106, "beta": 99.82}, "sites": [["Mg", "2a", 0, 0, 0], ["Mg", "2a", 0.2461, 0, 0.7402], ["Zn", "2a", 0.4944, 0, 0.492], ["Zn", "2a", 0.7483, 0, 0.2495], ["Se", "2a", 0.1913, 0, 0.0683], ["Se", "2a", 0.4371, 0, 0.8005], ["Se", "2a", 0.6781, 0, 0.5452], ["Se", "2a", 0.932, 0, 0.3161]], "relaxed_in": "r²SCAN+rVV10", "starting_structure": "a calculated one from the Alexandria database"}, "ground_state": {"method": "r²SCAN+rVV10", "program": "our DFT code", "energy_above_hull_meV_per_atom": 26, "magnetic_order": "none"}, "notes_on_the_results": {"notes": ["Aligned by the mean electrostatic potential, HSE06's valence-band top lies 0.34 eV below r²SCAN+rVV10's, and its conduction-band bottom 0.16 eV above r²SCAN+rVV10's, whose gap is 2.49 eV with the supercell's settings. Unless it is said below, a deep level stays put while those edges move, so its depth changes by that edge's shift.", "At a charge of −1, with one unpaired electron and 64% of the atoms' spin on three Zn, it has 3 Zn at 2.38 Å and 1 Mg at 2.68 Å, where Se had 3 Zn at 2.46 Å and 1 Mg at 2.57 Å, and lies 0.4 Å off the site, and one Zn atom has moved 0.8 Å off its site. At a charge of 0, it has 3 Zn at 2.36 to 2.51 Å and 1 Mg at 2.79 Å, where Se had 3 Zn at 2.46 Å and 1 Mg at 2.57 Å, and lies 0.4 Å off the site, and one Zn atom has moved 0.7 Å off its site. At a charge of +1, with one unpaired electron and 66% of the atoms' spin on three Zn, it has 3 Zn at 2.49 to 2.82 Å and 1 Mg at 3.08 Å, where Se had 3 Zn at 2.46 Å and 1 Mg at 2.57 Å, and lies 0.4 Å off the site. At a charge of +2, it has 3 Zn at 2.80 to 2.89 Å and 1 Mg at 3.27 Å, where Se had 3 Zn at 2.46 Å and 1 Mg at 2.57 Å, and lies 0.5 Å off the site.", "At a charge of −2 it or the atoms near it can rearrange, but the best such structure that was found misses being stable by 0.07 eV where it comes nearest: it has 3 Zn at 2.29 to 2.37 Å and 1 Mg at 2.59 Å, where Se had 3 Zn at 2.46 Å and 1 Mg at 2.57 Å, and lies 0.5 Å off the site, and 2 Zn atoms have moved 0.7 Å off their sites.", "These energies put the crystal 26 meV per atom above its competing phases of other formulas, which is within the functional's error, so it is taken as level with them, which narrows the chemical potentials' range or fixes them.", "At a charge of 0 the defect can capture a hole from the valence-band top, which frees 1.61 eV. The atoms then move, by 12.6 amu^½ Å in mass-weighted distance, and give 0.82 eV to phonons, so the emission peaks at 0.79 eV. Of that relaxation, 0.12 eV is the correction for the cell's size, mostly for the ions' polarisation beyond it. The motion and its forces are only those within the cell. By the forces that set off that motion, the phonons' mean energy is 16 meV, and so the Huang–Rhys factor is 50. That makes the band 0.27 eV wide at half its height in the cold, and 0.49 eV at 300 K. The two states' parabolas cross 0.19 eV up, which is the classical barrier to capture without light. Any error in HSE06's gap passes into these energies. Stiff modes rule the phonons' mean energy, so the Huang–Rhys factor is a lower bound. In our tests in GaN, this method's emission peaks were 0.15 to 0.9 eV too low.", "A separate search, for the crystal's doping limits, found this defect lower, with a formation energy at the valence-band top of −0.30 eV at a charge of +4, though perhaps on another site. So a stable charge or a level may be missing or wrong here.", "With the Fermi level at the valence-band top, the formation energy is 13.02 eV at a charge of −3 and 17.15 eV at −4. By these runs those charges are never stable, and in a larger cell the defect may not keep them.", "With the Fermi level less than 0.07 eV above the valence-band top its energy is below zero, so it would form until it had pushed the Fermi level back.", "Only the nearest neighbours are listed, so longer bonds may be left out. HSE06 often makes so wide a gap too narrow, by a few tenths of an eV or, in the widest, by over 2 eV, so levels may lie further from one edge or both than is given, and one just inside the true gap may be missed. The edges' error also passes into the formation energies of charged states, and of those with a shallow or localised carrier.", "Another form of this crystal is 2 meV per atom lower, so this one may be unstable to a distortion that this supercell can't hold."]}, "run_times": {"this_property": ["Our DFT code, r²SCAN single point, 2 runs (8 atoms): 10 s (60 k-points) and 20 s (225 k-points) on 4 vCPUs (AMD EPYC).", "Our DFT code, r²SCAN single point with band energies, 3 runs (8 atoms): from 9 s (60 k-points, bands at 5 k-points) to 26 s (96 k-points, bands at 4 k-points) on 4 vCPUs, summing to 60 s.", "Our DFT code, HSE06 single point (8 atoms, 64 k-points): 33 s on 16 vCPUs (AMD EPYC).", "Our DFT code, r²SCAN DFPT Γ-point phonons, permittivity and Born charges with their ground state (8 atoms, 80 k-points, further k-points of its own for the field's response): 43 s on 16 vCPUs (AMD EPYC).", "pydefect, finite-size charge corrections, 27 runs: 2 to 3 s each on 4 vCPUs, summing to 60 s.", "Its runs, timed or not, include those on the perfect crystal, and any on an element, but not those behind its hull of competing phases."]}}